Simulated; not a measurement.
{"title": "GaCH₃(g) → GaCH₃*, on GaN(000-1)-2×2 with Ga adatoms", "sort": "adsorption of a growth species", "process": "epitaxy on GaN from the vapour, or its doping, pretreatment or contamination", "equation": "GaCH₃(g) → GaCH₃*", "surface": "GaN(000-1)-2×2 with Ga adatoms: the face that ends in N, with one adatom over a hollow and one rest atom in each 2×2 unit. It is clean. In the equation, * marks a group on the surface.", "molecules": ["monomethylgallium"], "series": [{"series": "adsorption of a growth species, as the face changes (reaction: GaCH₃(g) → GaCH₃*; crystal: GaN; cover: none)", "what_changes": "the face", "here": "(000-1)-2×2 with metal adatoms"}, {"series": "adsorption of a growth species, as the reaction changes (crystal: GaN; face: (000-1)-2×2 with metal adatoms; cover: none)", "what_changes": "the reaction", "here": "GaCH₃(g) → GaCH₃*"}, {"series": "adsorption of a growth species, as the crystal changes (reaction: GaCH₃(g) → GaCH₃*; face: (000-1)-2×2 with metal adatoms; cover: none)", "what_changes": "the crystal", "here": "GaN"}], "method": {"slab": "The slab has 8 atomic layers, and was built at the bulk's r²SCAN+rVV10 lattice constants. Its lowest two layers are held, as is the underside's ending of H on three dangling bonds in four and NH₃ on the fourth. The top's reconstruction and cover were chosen, and weren't tested against others. For this record DFT relaxed all but the 45 held atoms of the slab's 120 (Ga₅₁N₅₁H₁₈), in a periodic cell of 11.01 by 11.01 Å at 120° (1.05 nm²) that is 27.5 Å high.", "dft": "Plane-wave PAW DFT in our DFT code, with a cutoff of 510 eV (around which the plane waves fade out), a 2×2 mesh of k-points shifted from Γ by 0.5 and 0.5 of a step, Gaussian smearing of 0.02 eV and a dipole correction. Each gas is one molecule in a box, at the same cutoff. Structures were converged on r²SCAN+rVV10's own forces, to 0.03 eV/Å unless a doubt says otherwise, by our optimiser, in which a learned potential only chooses the next point. Each energy is then a single point with a search for lower electronic states, magnetic ones included. The values in HSE06-D3(BJ), rev-vdW-DF2, RPBE and ωB97M-V are such single points on r²SCAN+rVV10's structures, and not those methods' own minima or saddles. RPBE has no dispersion term, so can put a state that dispersion binds, as it does a large adsorbed molecule, far too high.", "search": "Where a state's sites or forms were searched, that was done with the potential PET-MAD (PET-MAD-S 1.6, learned from r²SCAN without spin), with D3(BJ) added. DFT relaxed the lowest few, and its lowest is given, passing over any that were seen to have split or swapped atoms. A lower form may exist. The potential also began with the molecule inside the surface's bonds, and from the forms that like molecules took on like faces."}, "known_errors": ["This sort of step hasn't been checked against measurements. Where 17 of our saddles' energies from the gas were set against experiments, mostly for small molecules on silicon and metals, r²SCAN+rVV10 was off by 0.38 eV on average (70% of their mean size), and too low in 16. On the same structures the error was 0.30 eV (55%) in rev-vdW-DF2, 0.28 eV (51%) in RPBE.", "On our structures, mostly of non-metals, VASP's single points repeated 133 of r²SCAN+rVV10's barriers to 0.008 eV on average (1% of their mean size), and 159 reaction energies to 0.012 eV (1%). A finer k-mesh moved such values by under 0.01 eV on average (under 1%), and by 0.17 eV at most.", "Energies are electronic ones, extrapolated to no smearing, with no zero-point, thermal or entropy terms and no spin–orbit coupling. They hold for this slab and coverage, and the slab's size wasn't varied for this case."], "doubts": ["Some of these results are doubtful; see the notes after them."], "values": [{"quantity": "adsorption energy", "definition": "The energy with the molecule in the lowest place that was found, less that of the surface and the molecule apart, so it's negative where it binds. No path from the gas was calculated. Forms in which its metal takes a lattice atom's site, or its ligand passes to the surface, can lie lower, and were passed over.", "eV": {"r²SCAN+rVV10": -3.6, "HSE06-D3(BJ)": -3.85, "rev-vdW-DF2": -3.35, "RPBE": -2.82}, "agreement": "The slab's 3 methods with dispersion agree on the sign, and span 0.50 eV, or 14% of r²SCAN+rVV10's value. RPBE, without dispersion, has the same sign as r²SCAN+rVV10."}], "states": {"about": "All of these are r²SCAN+rVV10's, unless a key names another method. An atom's number is its place in the cell, and a bonded neighbour is any atom within about 1.3 times the sum of the covalent radii, which at a saddle can be a mere contact. A slab's gap and edges are those of the whole thin slab at its k-points, surface states and underside included, so they aren't the material's own. Those points omit Γ, so they can overstate even the slab's gap, and serve only to compare states. Where a molecule has no bound empty level, its LUMO is a state of its box. The dipole is the whole cell's, and is positive where its positive end is on top.", "each": [{"state": "the surface", "formula": "Ga₅₁N₅₁H₁₈", "forms_relaxed_by_dft": 1, "gap_eV": {"r²SCAN+rVV10": 1.22, "HSE06-D3(BJ)": 1.91}, "band_edges_from_the_vacuum_eV": {"r²SCAN+rVV10": {"highest_filled": -5.01, "lowest_empty": -3.79}, "HSE06-D3(BJ)": {"highest_filled": -5.22, "lowest_empty": -3.31}}, "dipole_e_Å": -0.21}, {"state": "GaCH₃ in the gas", "formula": "GaCH₃", "bonded_neighbours_Å": {"Ga1": "C2 2.02", "C2": "H5 1.10, H3 1.10, H4 1.10, Ga1 2.02"}, "bader_charges_e": {"Ga1": 0.51, "C2": -0.47}, "homo_lumo_gap_eV": {"r²SCAN+rVV10": 3.1, "HSE06-D3(BJ)": 3.63}}, {"state": "GaCH₃ on the surface", "formula": "Ga₅₂CH₂₁N₅₁", "forms_relaxed_by_dft": 9, "bonded_neighbours_Å": {"Ga121": "C122 1.94, N2 2.08, N3 2.09, N12 2.09", "C122": "H123 1.09, H125 1.09, H124 1.09, Ga121 1.94"}, "bader_charges_e": {"Ga121": 1.49, "C122": -0.39}, "gap_eV": {"r²SCAN+rVV10": 1.17, "HSE06-D3(BJ)": 1.88}, "band_edges_from_the_vacuum_eV": {"r²SCAN+rVV10": {"highest_filled": -5.02, "lowest_empty": -3.86}, "HSE06-D3(BJ)": {"highest_filled": -5.34, "lowest_empty": -3.46}}, "dipole_e_Å": -0.27, "positions_Å": "N2 7.51 -0.01 16.74; N3 10.01 1.43 16.74; N12 9.99 -1.42 16.63; Ga121 9.19 -0.03 17.97; C122 9.27 -0.16 19.91; H123 8.29 0.05 20.34; H124 9.57 -1.17 20.19; H125 9.99 0.55 20.30"}]}, "notes_on_the_results": {"doubts": ["With the molecule on it, the slab's own N2–Ga118 and N3–Ga118 parted, so the adsorption energy includes that opening."]}, "run_times": ["relaxations with the learned potential PET-MAD and D3(BJ), 4 runs (125 atoms): 97 to 160 s each on 8 vCPUs (AMD EPYC, Intel Xeon).", "r²SCAN+rVV10 relaxation in our DFT code, with the learned potential PET-MAD choosing the steps, 10 runs (120 to 125 atoms): 74 to 546 s each on 16 vCPUs (AMD EPYC, Intel Xeon).", "r²SCAN+rVV10 single point in our DFT code, with a search for lower electronic states, 10 runs (120 to 125 atoms): 99 to 500 s each on 16 vCPUs (AMD EPYC, Intel Xeon).", "rev-vdW-DF2 single point in our DFT code, with a search for lower electronic states, 2 runs (120 to 125 atoms): 103 to 160 s each on 16 vCPUs (AMD EPYC, Intel Xeon).", "RPBE single point in our DFT code, with a search for lower electronic states, 2 runs (120 to 125 atoms): 103 to 107 s each on 16 vCPUs (AMD EPYC).", "HSE06-D3(BJ) single point in our DFT code, with a search for lower electronic states (120 atoms): 976 s on 16 vCPUs (AMD EPYC).", "ωB97M-V single point in our DFT code, with a search for lower electronic states (120 atoms): 1,867 s on 16 vCPUs (AMD EPYC).", "r²SCAN+rVV10 relaxation of a molecule in our DFT code, with the learned potential PET-MAD choosing the steps (5 atoms): 16 s on 8 vCPUs (AMD EPYC).", "r²SCAN+rVV10 single point of a molecule in our DFT code, with a search for lower electronic states (5 atoms): 24 s on 8 vCPUs (AMD EPYC).", "rev-vdW-DF2 single point of a molecule in our DFT code, with a search for lower electronic states (5 atoms): 12 s on 8 vCPUs (AMD EPYC).", "RPBE single point of a molecule in our DFT code, with a search for lower electronic states (5 atoms): 10 s on 8 vCPUs (AMD EPYC).", "HSE06-D3(BJ) single point of a molecule in our DFT code, with a search for lower electronic states (5 atoms): 21 s on 8 vCPUs (AMD EPYC).", "ωB97M-V single point of a molecule in our DFT code, with a search for lower electronic states (5 atoms): 65 s on 8 vCPUs (AMD EPYC).", "HSE06-D3(BJ) single point in our DFT code, with a search for lower electronic states (125 atoms): 29 s on one H100."]}